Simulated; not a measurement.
{"formula": "AuIn2Ga", "space_group": "R3m", "property": "Mössbauer parameters", "of": {"nucleus": "197Au"}, "method": {"name": "r²SCAN", "program": "dft", "known_error": "Those of linear gold(I) were 11 to 38% too small, and those of square-planar gold(III) up to 1.9 mm/s off, most of all where the measured one is near zero."}, "notes": ["Spin–orbit coupling is left out, which can move the gradients at and beside Au and In. In our tests it moved some heavy elements' by next to nothing, and Bi's in Bi₂Se₃ by over half.", "The line was fitted to shifts from −1.47 to +2.45 mm/s, so one outside that range may be further off."], "structure": {"cell": {"a": 4.496, "c": 16.047}, "sites": [["Au", "3a", 0, 0, 0], ["In", "3a", 0, 0, 0.397], ["In", "3a", 0, 0, 0.59], ["Ga", "3a", 0, 0, 0.1687]], "relaxed_in": "r²SCAN", "starting_structure": "a calculated one from the Alexandria database"}, "values": {"sites": {"Au": {"isomer_shift_mm_per_s": null, "quadrupole_splitting_mm_per_s": 0.99, "Vzz_1e21_V_per_m2": 9.34, "asymmetry": 0, "Vzz_axis": "along c (towards a neighbouring Ga)"}}}, "ground_state": {"method": "r²SCAN", "program": "dft", "energy_above_hull_meV_per_atom": 135, "magnetic_order": "none"}, "notes_on_the_results": {"notes": ["The parameters are for atoms at rest. Velocities are for the γ ray of 77.3 keV. The splitting has the sign of eQVzz, for the ground level's tabulated quadrupole moment Q of +547 mb (Stone, IAEA, INDC(NDS)-0833, 2021).", "At Au the isomer shift comes out as +4.08 mm/s.", "By Löwdin's projections in the DFT code, Au's d orbitals hold 9.61 electrons, and dxy + dx²−y² − (dxz + dyz)/2 − dz² is −0.01, with z along the axis of Vzz. These counts move charge from anions to cations, so they compare only between sites with like neighbours, and to about 0.03 electron. A positive imbalance makes Vzz more positive, but uneven p orbitals, which aren't counted, often outweigh it.", "The isomer shift is against a source in Pt, from the density at the nucleus by a straight line that is fitted to the measured shifts of 12 sites. It misses those by nearly a fifth of their range, so the shift isn't given as a value."]}, "run_times": {"this_property": ["r²SCAN single point with electric field gradients (4 atoms, 12,800 k-points): 2.9 min on 4 vCPUs (Intel Xeon).", "r²SCAN single point with electric field gradients on a coarser k-mesh as a check (4 atoms, 5,324 k-points): 69 s on 4 vCPUs (Intel Xeon).", "r²SCAN single point (4 atoms, 2,560 k-points): 59 s on 4 vCPUs (Intel Xeon).", "Together these used 20 vCPU-minutes."]}}